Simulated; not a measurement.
{"title": "On β-ZrF₄(100), CCl₄ hands one Cl to one Zr atom, and leaves with one of the surface's halogen atoms", "sort": "barrier of a ligand exchange", "process": "A model of a step in thermal atomic layer etching. Materials and reagents are varied systematically, so this pair needn't be a known or workable etch.", "equation": "F* + CCl₄ → Cl* + CFCl₃", "notation": "A star marks what is bound to the surface. Each gas is the one written molecule, though some would condense or form dimers, as those of Al and Ga do strongly.", "surface": "β-ZrF₄(100). The reacting atom is one of the top Zr atoms, chosen for its low coordination. It starts with 6 F as neighbours, of which 1 F is terminal. Only paths that hand the ligand to that atom were searched.", "series": [{"series": "On fluorides and fluorinated surfaces, CCl₄ hands one Cl to a metal atom, and leaves with one of the surface's halogen atoms", "what_changes": "the surface", "here": "β-ZrF₄(100)"}, {"series": "On surfaces of ZrF₄, CCl₄ hands one Cl to a metal atom, and leaves with one of the surface's halogen atoms", "what_changes": "the face or the site", "here": "β-ZrF₄(100)"}, {"series": "On β-ZrF₄(100), a reagent hands one Cl to one Zr atom, and leaves with one of the surface's halogen atoms", "what_changes": "the reagent", "here": "CCl₄"}, {"series": "On β-ZrF₄(100), MCl₄ hands one Cl to one Zr atom, and leaves with one of the surface's halogen atoms", "what_changes": "the central atom M", "here": "C"}], "method": {"slab": "The slab was cut from the crystal, at r²SCAN+rVV10's lattice, as a stoichiometric and nonpolar one whose ending the learned potential PET-MAD chose. Both its sides were relaxed in r²SCAN+rVV10 before its lowest atoms were held. For this record DFT relaxed all but the 54 held atoms of the slab's 160 (Zr₃₂F₁₂₈), in a periodic cell of 12.59 by 12.59 Å at 75° (1.54 nm²) that is 30 Å high.", "dft": "Plane-wave PAW DFT, with a cutoff of 570 eV (around which the plane waves fade out), the Γ point alone, Gaussian smearing of 0.02 eV and a dipole correction. Each gas is one molecule in a box, at the same cutoff. Structures were converged on r²SCAN+rVV10's own forces, to 0.03 eV/Å unless a doubt says otherwise, by our optimiser, in which a learned potential only chooses the next point. Each energy is then a single point with a search for lower electronic states, magnetic ones included. The values in HSE06-D3(BJ), rev-vdW-DF2, RPBE and ωB97M-V are such single points on r²SCAN+rVV10's structures, and not those methods' own minima or saddles. RPBE has no dispersion term, so can put a state that dispersion binds, as it does a large adsorbed molecule, far too high.", "search": "Paths were searched with the potential PET-MAD (PET-MAD-S 1.6, learned from r²SCAN without spin), with D3(BJ) added. From 60 choices of reacting atoms it relaxed 210 poses with the bonds half made, tried to climb from 31 of them to saddles, and drove the bonds from 20 other starts, and found 30 paths, repeats included. The choices were of these sorts: C goes to a terminal F of the same Zr atom; C goes to a terminal F that isn't bonded to that Zr atom; C goes to a bridging F of the same Zr atom; C goes to a bridging F that isn't bonded to that Zr atom. 5 of the lowest paths were then tried in DFT. The record gives one that runs downhill from the gas if there is one, and otherwise the lowest, preferring those without side reactions. Each saddle has a negative curvature in DFT, and was followed down on both sides. A lower path, or another reaction altogether, may exist. Any barrier between the gas and the path's start wasn't searched for in DFT. Where a path's products lie above its saddle, it was ranked mostly by their energy in the potential. The potential also searched for deeper bound states, from about 30 starts in which the ligand had already passed. In r²SCAN+rVV10, none had a rise to the products over 0.1 eV above the path's largest.", "zero_point_terms": "They are harmonic, from the vibrations of 12 atoms at and around the reacting bonds, with all the others held.", "warnings": "The optimiser's points go through the program's interface for dynamics, which can warn of a trajectory's energy whenever the search jumps to an unrelated structure. A real change of electronic state at a given structure shows against its single point, and is then listed as a doubt."}, "known_errors": ["This sort missed our check against the temperatures at which chlorosilanes begin to exchange Cl for F on fluoride powders, which tests only an order. Over 14 cases, the path's highest point over the free reagent in r²SCAN+rVV10 put 16 of 22 like pairs (73%) in the measured order, where the mark was 75% and chance gives 50%. No other reagent or sort of surface was tested. Si(CH₃)₄, which doesn't react, lay above SiCl₄ on 5 of the 5 fluorides that have both values, where the mark was 5 of 6. No single step's measured barrier was found.", "A search with twice the effort and another seed led DFT to a highest saddle or a product over 0.1 eV lower in 8 of 28 repeated cases (by up to 1.19 eV), and to another sort of outcome in 3. On bare oxides alone, it found a lower one in 4 of 7. A finer k-mesh changed 14 cases' energies by 0.003 eV on average (0.4% of their mean size), and by at most 0.01.", "Molecules and crystals passed our check of the changes between like cases, against measured or tabulated enthalpies, which include the vibrations that these energies lack. r²SCAN+rVV10's mean errors, with their shares of the enthalpies' mean size, were 0.17 eV (5%) for 19 sublimations of halides, 0.10 eV (9%) for 13 gaseous dimers and adducts, 0.31 eV (33%) for 9 gas reactions that each exchange two to four F for Cl (half of it from InF₃ alone) and 0.33 eV (35%) for 4 reactions that form gaseous acetylacetonates. In the first two groups its values mostly lie above the enthalpies. On r²SCAN+rVV10's structures the four shares were 4, 8, 50 and 52% in HSE06-D3(BJ); 11, 10, 39 and 46% in rev-vdW-DF2; 43, 42, 41 and 53% in RPBE; 4, 5, 35 and 24% in ωB97M-V.", "Energies are electronic ones, extrapolated to no smearing, with no zero-point, thermal or entropy terms and no spin–orbit coupling. They hold for this slab and coverage, and the slab's size wasn't varied for this case."], "reacting_bonds": {"site_and_mechanism": "C goes to a terminal F of the same Zr atom", "bonds_to_form": ["Cl162–Zr25", "C161–F143"], "bonds_to_break": ["C161–Cl162"], "bonds_free_to_break_or_stay": ["F143–Zr25"]}, "outcome": "Two saddles were found on the path. The step's largest rise is from the adsorbed complex to the products apart. The path goes by way of an ion pair: in intermediate 1, CCl₃ is held as a cation, with a Bader charge of +0.9.", "values": [{"quantity": "barrier", "definition": "The energy of saddle 2 less that of the adsorbed complex. It's the path's largest rise from a minimum to a later saddle. The path itself starts 0.18 eV above the latter, and no barrier between those two was calculated. Each method takes its own largest such value, among the sound states that it calculated, so in HSE06-D3(BJ) and ωB97M-V it's from the adsorbed complex to saddle 1.", "eV": {"r²SCAN+rVV10": 0.51, "HSE06-D3(BJ)": 0.65, "rev-vdW-DF2": 0.56, "RPBE": 0.64, "ωB97M-V": 0.73}, "agreement": "The slab's 4 methods with dispersion span 0.22 eV, or 43% of r²SCAN+rVV10's value.", "zero_point_term_to_add_eV": {"r²SCAN+rVV10": -0.01}}, {"quantity": "saddle's energy from the gas", "definition": "The energy of saddle 2 less that of the reactants apart. It's negative where the saddle lies below the gas's level. Each method takes its own largest such value, among the sound states that it calculated, so in HSE06-D3(BJ) and ωB97M-V it's from the reactants apart to saddle 1.", "eV": {"r²SCAN+rVV10": -0.07, "HSE06-D3(BJ)": 0.18, "rev-vdW-DF2": 0.21, "RPBE": 1.34, "ωB97M-V": 0.19}, "agreement": "The slab's 4 methods with dispersion disagree on the sign, and span 0.28 eV. RPBE, without dispersion, has the opposite sign to r²SCAN+rVV10.", "zero_point_term_to_add_eV": {"r²SCAN+rVV10": 0.02}}, {"quantity": "reverse barrier", "definition": "The energy of saddle 1 less that of intermediate 1. It's the largest such rise on the way back from the path's end. Each method takes its own largest such value, among the sound states that it calculated, so in RPBE it's from the path's end to saddle 2; and in ωB97M-V it's from the path's end to saddle 1.", "eV": {"r²SCAN+rVV10": 0.24, "HSE06-D3(BJ)": 0.27, "rev-vdW-DF2": 0.18, "RPBE": 0.06, "ωB97M-V": 0.33}, "agreement": "The slab's 4 methods with dispersion span 0.15 eV, or 63% of r²SCAN+rVV10's value.", "zero_point_term_to_add_eV": {"r²SCAN+rVV10": -0.02}}, {"quantity": "largest rise", "definition": "Each method's own largest rise from one state to a later one, between the reactants and the products, among the states that it calculated. In r²SCAN+rVV10 it's from the adsorbed complex to the products apart.", "eV": {"r²SCAN+rVV10": 0.57, "HSE06-D3(BJ)": 0.65, "rev-vdW-DF2": 0.56, "RPBE": 1.34, "ωB97M-V": 0.73}, "agreement": "The slab's 4 methods with dispersion span 0.17 eV, or 30% of r²SCAN+rVV10's value.", "zero_point_term_to_add_eV": {"r²SCAN+rVV10": 0.0}}, {"quantity": "adsorption energy", "definition": "The energy of the adsorbed complex less that of the reactants apart. It's negative where the gas binds, before it reacts. Only places near the reacting sites were searched.", "eV": {"r²SCAN+rVV10": -0.58, "HSE06-D3(BJ)": -0.47, "rev-vdW-DF2": -0.35, "RPBE": 0.7, "ωB97M-V": -0.54}, "agreement": "The slab's 4 methods with dispersion agree on the sign, and span 0.23 eV, or 40% of r²SCAN+rVV10's value. RPBE, without dispersion, has the opposite sign to r²SCAN+rVV10.", "zero_point_term_to_add_eV": {"r²SCAN+rVV10": 0.03}}, {"quantity": "reaction energy", "definition": "The energy of the products apart less that of the reactants apart. It's negative where the step releases energy. The surface after was relaxed from this path's end, and may not be in its lowest form.", "eV": {"r²SCAN+rVV10": -0.01, "HSE06-D3(BJ)": -0.01, "rev-vdW-DF2": 0.11, "RPBE": 0.17, "ωB97M-V": 0.06}, "agreement": "The slab's 4 methods with dispersion lie on both sides of zero, and span 0.12 eV.", "zero_point_term_to_add_eV": {"r²SCAN+rVV10": 0.02}}, {"quantity": "reaction energy before anything leaves", "definition": "The energy of the path's end less that of the reactants apart.", "eV": {"r²SCAN+rVV10": -0.19, "HSE06-D3(BJ)": -0.05, "rev-vdW-DF2": 0.16, "RPBE": 1.28, "ωB97M-V": -0.14}, "agreement": "The slab's 4 methods with dispersion disagree on the sign, and span 0.35 eV, or 184% of r²SCAN+rVV10's value. RPBE, without dispersion, has the opposite sign to r²SCAN+rVV10.", "zero_point_term_to_add_eV": {"r²SCAN+rVV10": 0.05}}, {"quantity": "desorption energy of what leaves", "definition": "The energy of the products apart less that of the path's end. It includes the surface's relaxation afterwards, and no barrier to it was searched for.", "eV": {"r²SCAN+rVV10": 0.18, "HSE06-D3(BJ)": 0.04, "rev-vdW-DF2": -0.05, "RPBE": -1.11, "ωB97M-V": 0.2}, "agreement": "The slab's 4 methods with dispersion disagree on the sign, and span 0.25 eV, or 139% of r²SCAN+rVV10's value. RPBE, without dispersion, has the opposite sign to r²SCAN+rVV10.", "zero_point_term_to_add_eV": {"r²SCAN+rVV10": -0.02}}], "rate_constants": {"about": "log₁₀ of rates in s⁻¹ over one saddle at one site, by harmonic transition-state theory. Each takes its method's energies, and r²SCAN+rVV10's quantum vibrations of the atoms that the zero-point terms cover, with those under 50 cm⁻¹ raised to that. The spread is that of the methods with dispersion. It isn't the whole error, since tunnelling, other paths, anharmonic motion and the other atoms' entropy are left out. None is given where a barrier is too low for the theory, or from a molecule that the method binds by under 3kT. They haven't been checked against measurements, and aren't rates of growth or etching.", "tables": [{"of": "From the gas over saddle 2. It's for a free site and an ideal gas at 1 Torr, and holds while adsorbed molecules mostly desorb again. None is given where they would mostly fill the site. In ωB97M-V another of the path's rises is larger, so there the step can be slower than this.", "rates": [{"celsius": 150, "log10_per_second": {"r²SCAN+rVV10": 1.3, "HSE06-D3(BJ)": -1.6, "rev-vdW-DF2": -2.0, "RPBE": -15.5, "ωB97M-V": -0.6}, "spread_in_decades": 3.3}, {"celsius": 250, "log10_per_second": {"r²SCAN+rVV10": 1.3, "HSE06-D3(BJ)": -1.0, "rev-vdW-DF2": -1.3, "RPBE": -12.2, "ωB97M-V": -0.2}, "spread_in_decades": 2.6}, {"celsius": 350, "log10_per_second": {"r²SCAN+rVV10": 1.4, "HSE06-D3(BJ)": -0.6, "rev-vdW-DF2": -0.9, "RPBE": -10.0, "ωB97M-V": 0.1}, "spread_in_decades": 2.3}]}, {"of": "From the adsorbed complex over saddle 2. The molecule can desorb instead, so this doesn't rank gases by how readily they react. In ωB97M-V another of the path's rises is larger, so there the step can be slower than this.", "rates": [{"celsius": 150, "log10_per_second": {"r²SCAN+rVV10": 6.4, "HSE06-D3(BJ)": 4.8, "rev-vdW-DF2": 5.8, "RPBE": null, "ωB97M-V": 5.0}, "spread_in_decades": 1.6}, {"celsius": 250, "log10_per_second": {"r²SCAN+rVV10": 7.6, "HSE06-D3(BJ)": 6.3, "rev-vdW-DF2": 7.1, "RPBE": null, "ωB97M-V": 6.4}, "spread_in_decades": 1.3}, {"celsius": 350, "log10_per_second": {"r²SCAN+rVV10": 8.4, "HSE06-D3(BJ)": 7.3, "rev-vdW-DF2": 8.0, "RPBE": null, "ωB97M-V": 7.4}, "spread_in_decades": 1.1}]}, {"of": "Backwards from intermediate 1 over saddle 1. The molecule can desorb instead, so this doesn't rank gases by how readily they react.", "rates": [{"celsius": 150, "log10_per_second": {"r²SCAN+rVV10": 9.5, "HSE06-D3(BJ)": null, "rev-vdW-DF2": 10.3, "RPBE": null, "ωB97M-V": 8.8}}, {"celsius": 250, "log10_per_second": {"r²SCAN+rVV10": 10.1, "HSE06-D3(BJ)": null, "rev-vdW-DF2": 10.7, "RPBE": null, "ωB97M-V": 9.4}}, {"celsius": 350, "log10_per_second": {"r²SCAN+rVV10": 10.4, "HSE06-D3(BJ)": null, "rev-vdW-DF2": 11.0, "RPBE": null, "ωB97M-V": null}}]}]}, "states": {"about": "All of these are r²SCAN+rVV10's, unless a key names another method. An atom's number is its place in the cell, and a bonded neighbour is any atom within about 1.3 times the sum of the covalent radii, which at a saddle can be a mere contact. Energies count from the surface before the step, with any arriving gas far away. An imaginary wavenumber is from DFT's curvature along a direction that the optimiser's model gave, so its size is a lower limit. A slab's gap and edges are those of the whole thin slab at its k-points, surface states and underside included, so they aren't the material's own. Where a molecule has no bound empty level, its LUMO is a state of its box. The dipole is the whole cell's, and is positive where its positive end is on top.", "in_order": [{"state": "the surface before the step", "is": "a minimum", "lengths_Å": {"F143–Zr25": 1.88}, "bonded_neighbours_Å": {"Zr25": "F143 1.88, F133 2.02, F110 2.03, F119 2.04, F124 2.05, F116 2.12", "F143": "Zr25 1.88"}, "bader_charges_e": {"Zr25": 2.88, "F143": -0.65}, "gap_eV": {"r²SCAN+rVV10": 5.56, "HSE06-D3(BJ)": 7.06}, "band_edges_from_the_vacuum_eV": {"r²SCAN+rVV10": {"highest_filled": -10.82, "lowest_empty": -5.26}, "HSE06-D3(BJ)": {"highest_filled": -11.98, "lowest_empty": -4.92}}, "dipole_e_Å": 0.01}, {"state": "the arriving gas", "is": "a molecule of CCl₄", "lengths_Å": {"C161–Cl162": 1.77}, "bonded_neighbours_Å": {"C161": "Cl165 1.77, Cl164 1.77, Cl163 1.77, Cl162 1.77", "Cl162": "C161 1.77"}, "bader_charges_e": {"C161": 0.54, "Cl162": -0.13}, "homo_lumo_gap_eV": {"r²SCAN+rVV10": 5.31, "HSE06-D3(BJ)": 6.55}}, {"state": "the adsorbed complex", "is": "a minimum off the path, the lowest that was found with the gas whole, which may lie at another site", "energy_eV": -0.58, "lengths_Å": {"C161–Cl162": 1.75, "Cl165–Zr25": 2.95, "Cl165–Zr32": 3.74}, "bonded_neighbours_Å": {"Zr25": "F143 1.88, F119 2.05, F133 2.05, F110 2.06, F124 2.08, F116 2.09, Cl165 2.95", "Zr32": "F150 1.88, F111 2.07, F138 2.08, F135 2.08, F115 2.10, F140 2.15, F137 2.20", "C161": "Cl163 1.74, Cl164 1.74, Cl162 1.75, Cl165 1.88", "Cl162": "C161 1.75", "Cl165": "C161 1.88, Zr25 2.95"}, "bader_charges_e": {"Zr25": 2.87, "Zr32": 2.9, "C161": 0.53, "Cl162": -0.07, "Cl165": -0.25, "sum over the atoms from the gas": 0.09}, "gap_eV": {"r²SCAN+rVV10": 3.69, "HSE06-D3(BJ)": 4.72}, "dipole_e_Å": 0.43, "other_bonds_since_the_reactants": "Zr25–Cl165 formed"}, {"state": "the path's start", "is": "a minimum", "energy_eV": -0.4, "lengths_Å": {"Cl162–Zr25": 2.94, "C161–F143": 3.25, "C161–Cl162": 1.85, "F143–Zr25": 1.89}}, {"state": "saddle 1", "is": "a saddle", "energy_eV": -0.08, "lengths_Å": {"Cl162–Zr25": 2.54, "C161–F143": 3.05, "C161–Cl162": 2.62, "F143–Zr25": 1.92}, "angles_deg": {"C161–Cl162–Zr25": 108, "F143–Zr25–Cl162": 79, "Cl162–C161–F143": 61, "Zr25–F143–C161": 112}, "imaginary_wavenumber_per_cm": 76, "bonded_neighbours_Å": {"Zr25": "F143 1.92, F110 2.06, F119 2.07, F133 2.10, F124 2.12, F116 2.16, Cl162 2.54", "F143": "Zr25 1.92", "C161": "Cl164 1.66, Cl165 1.66, Cl163 1.68", "Cl162": "Zr25 2.54"}, "bader_charges_e": {"Zr25": 2.85, "F143": -0.69, "C161": 0.51, "Cl162": -0.55}, "gap_eV": {"r²SCAN+rVV10": 2.47, "HSE06-D3(BJ)": 3.37}, "dipole_e_Å": 1.3}, {"state": "intermediate 1", "is": "a minimum", "energy_eV": -0.32, "lengths_Å": {"Cl162–Zr25": 2.44, "C161–F143": 2.54, "C161–Cl162": 4.17, "F143–Zr25": 1.94}, "bonded_neighbours_Å": {"Zr25": "F143 1.94, F110 2.08, F119 2.10, F133 2.10, F116 2.13, F124 2.16, Cl162 2.44", "F143": "Zr25 1.94", "C161": "Cl164 1.64, Cl163 1.65, Cl165 1.65", "Cl162": "Zr25 2.44"}, "bader_charges_e": {"Zr25": 2.83, "F143": -0.71, "C161": 0.52, "Cl162": -0.61}, "gap_eV": {"r²SCAN+rVV10": 1.76, "HSE06-D3(BJ)": 2.63}, "dipole_e_Å": 1.24}, {"state": "saddle 2", "is": "a saddle", "energy_eV": -0.07, "lengths_Å": {"Cl162–Zr25": 2.38, "C161–F143": 1.79, "C161–Cl162": 3.82, "F143–Zr25": 2.12}, "angles_deg": {"C161–Cl162–Zr25": 70, "F143–Zr25–Cl162": 88, "Cl162–C161–F143": 54, "Zr25–F143–C161": 148}, "imaginary_wavenumber_per_cm": 247, "bonded_neighbours_Å": {"Zr25": "F116 2.05, F119 2.07, F110 2.07, F133 2.09, F143 2.12, F124 2.15, Cl162 2.38", "F143": "C161 1.79, Zr25 2.12", "C161": "Cl164 1.68, Cl163 1.69, Cl165 1.69, F143 1.79", "Cl162": "Zr25 2.38"}, "bader_charges_e": {"Zr25": 2.82, "F143": -0.64, "C161": 0.64, "Cl162": -0.59}, "gap_eV": {"r²SCAN+rVV10": 3.39, "HSE06-D3(BJ)": 4.43}, "dipole_e_Å": 0.83}, {"state": "the path's end", "is": "a minimum", "energy_eV": -0.19, "lengths_Å": {"Cl162–Zr25": 2.35, "C161–F143": 1.45, "C161–Cl162": 3.6, "F143–Zr25": 2.4}, "bonded_neighbours_Å": {"Zr25": "F116 2.02, F119 2.04, F133 2.06, F110 2.07, F124 2.12, F143 2.40, Cl162 2.35", "F143": "C161 1.45, Zr25 2.40", "C161": "F143 1.45, Cl164 1.73, Cl163 1.74, Cl165 1.74", "Cl162": "Zr25 2.35"}, "bader_charges_e": {"Zr25": 2.8, "F143": -0.64, "C161": 0.88, "Cl162": -0.57}, "gap_eV": {"r²SCAN+rVV10": 3.6, "HSE06-D3(BJ)": 4.64}, "dipole_e_Å": 0.43}, {"state": "the surface after the step", "is": "a minimum", "lengths_Å": {"Cl162–Zr25": 2.32}, "bonded_neighbours_Å": {"Zr25": "F133 2.01, F110 2.03, F119 2.04, F124 2.05, F116 2.12, Cl162 2.32", "Cl162": "Zr25 2.32"}, "bader_charges_e": {"Zr25": 2.79, "Cl162": -0.56}, "gap_eV": {"r²SCAN+rVV10": 4.13, "HSE06-D3(BJ)": 5.16}, "band_edges_from_the_vacuum_eV": {"r²SCAN+rVV10": {"highest_filled": -9.35, "lowest_empty": -5.22}, "HSE06-D3(BJ)": {"highest_filled": -10.03, "lowest_empty": -4.88}}, "dipole_e_Å": 0.04}, {"state": "the leaving gas", "is": "a molecule of CCl₃F", "lengths_Å": {"C161–F143": 1.34}, "bonded_neighbours_Å": {"F143": "C161 1.34", "C161": "F143 1.34, Cl165 1.77, Cl164 1.77, Cl163 1.77"}, "bader_charges_e": {"F143": -0.65, "C161": 1.07}, "homo_lumo_gap_eV": {"r²SCAN+rVV10": 5.68, "HSE06-D3(BJ)": 6.89}}]}, "structures": {"about": "Positions in Å of the reacting groups and the atoms that hold them, with the vacuum along +z. The minima and saddles are r²SCAN+rVV10's. The slab is periodic in its plane, so two bonded atoms may be printed a cell apart.", "the path's start": "Zr25 15.15 11.79 17.94; F110 17.06 11.13 18.21; F116 16.02 12.87 16.31; F119 13.27 11.85 17.10; F124 15.26 10.40 16.41; F133 14.62 13.72 18.35; F143 14.42 10.47 19.07; C161 15.76 11.36 21.90; Cl162 15.93 12.70 20.63; Cl163 16.52 12.00 23.36; Cl164 16.58 9.93 21.34; Cl165 14.06 11.07 22.15", "saddle 1": "Zr25 15.14 11.75 17.96; F110 17.08 11.09 18.17; F116 16.07 12.91 16.40; F119 13.23 11.87 17.17; F124 15.29 10.52 16.24; F133 14.59 13.74 18.30; F143 14.44 10.06 18.57; C161 14.39 9.86 21.61; Cl162 15.34 12.03 20.48; Cl163 14.70 10.44 23.16; Cl164 15.44 8.75 20.96; Cl165 12.85 9.97 21.03", "saddle 2": "Zr25 15.19 11.88 17.95; F110 17.08 11.05 18.09; F116 16.03 12.86 16.35; F119 13.24 11.51 17.39; F124 15.27 10.39 16.41; F133 14.15 13.69 17.92; F143 14.73 10.13 19.06; C161 14.70 9.30 20.64; Cl162 15.88 12.88 20.00; Cl163 16.10 9.89 21.39; Cl164 14.76 7.70 20.14; Cl165 13.22 9.89 21.21", "the path's end": "Zr25 15.17 11.91 17.91; F110 17.03 11.04 18.13; F116 16.05 12.85 16.34; F119 13.22 11.41 17.59; F124 15.22 10.38 16.44; F133 14.12 13.68 17.78; F143 14.83 9.87 19.12; C161 14.79 9.32 20.46; Cl162 15.64 12.80 20.04; Cl163 16.27 9.75 21.27; Cl164 14.65 7.60 20.24; Cl165 13.38 10.02 21.20"}, "run_times": ["search for a molecule's low forms with the learned potential OrbMol-v2, 2 runs (5 atoms): 11 to 14 s each on 8 vCPUs (AMD EPYC, Intel Xeon).", "search for the step's paths with the learned potential PET-MAD and D3(BJ) (165 atoms): 8,590 s on 16 vCPUs (Intel Xeon).", "r²SCAN+rVV10 relaxation, with the learned potential PET-MAD choosing the steps, 12 runs (160 to 165 atoms): 44 to 531 s each on 16 vCPUs (AMD EPYC, Intel Xeon).", "r²SCAN+rVV10 single point, with a search for lower electronic states, 17 runs (160 to 165 atoms): 111 to 446 s each on 16 vCPUs (AMD EPYC, Intel Xeon).", "r²SCAN+rVV10 relaxation of a molecule in the DFT code, with the learned potential PET-MAD choosing the steps, 3 runs (5 atoms): 18 to 39 s each on 8 vCPUs (AMD EPYC, Intel Xeon).", "r²SCAN+rVV10 single point of a molecule in the DFT code, with a search for lower electronic states, 5 runs (5 atoms): 24 to 95 s each on 8 vCPUs (AMD EPYC, Intel Xeon).", "r²SCAN+rVV10 search for saddles and their ends in the DFT code, with the learned potential PET-MAD choosing the steps (165 atoms): 9,475 s on 16 vCPUs (Intel Xeon).", "rev-vdW-DF2 single point of a molecule in the DFT code, with a search for lower electronic states, 4 runs (5 atoms): 20 to 23 s each on 8 vCPUs (AMD EPYC).", "RPBE single point of a molecule in the DFT code, with a search for lower electronic states, 4 runs (5 atoms): 8 to 11 s each on 8 vCPUs (AMD EPYC).", "HSE06-D3(BJ) single point of a molecule in the DFT code, with a search for lower electronic states, 4 runs (5 atoms): 16 to 28 s each on 8 vCPUs (AMD EPYC).", "ωB97M-V single point of a molecule in the DFT code, with a search for lower electronic states, 4 runs (5 atoms): 34 to 234 s each on 8 vCPUs (AMD EPYC, Intel Xeon).", "rev-vdW-DF2 single point, with a search for lower electronic states, 4 runs (160 to 165 atoms): 52 to 215 s each on 16 vCPUs (AMD EPYC, Intel Xeon).", "RPBE single point, with a search for lower electronic states, 4 runs (160 to 165 atoms): 42 to 98 s each on 16 vCPUs (AMD EPYC, Intel Xeon).", "HSE06-D3(BJ) single point, with a search for lower electronic states, 3 runs (160 atoms): 20 to 23 s each on one H200.", "ωB97M-V single point, with a search for lower electronic states, 3 runs (160 atoms): 55 to 68 s each on one H200.", "rev-vdW-DF2 single points on 5 structures in the DFT code, with a search for lower electronic states (165 atoms): 683 s on 16 vCPUs (Intel Xeon).", "RPBE single points on 5 structures in the DFT code, with a search for lower electronic states (165 atoms): 323 s on 16 vCPUs (AMD EPYC).", "HSE06-D3(BJ) single points on 5 structures in the DFT code, with a search for lower electronic states (165 atoms): 109 s on one H100.", "ωB97M-V single points on 5 structures in the DFT code, with a search for lower electronic states (165 atoms): 320 s on one H100.", "r²SCAN+rVV10 force constants by finite differences in the DFT code, 7 runs (160 to 165 atoms): 465 to 2,149 s each on 16 vCPUs (AMD EPYC, Intel Xeon).", "r²SCAN+rVV10 force constants by finite differences in the DFT code, 2 runs (5 atoms): 84 to 92 s each on 8 vCPUs (AMD EPYC).", "HSE06-D3(BJ) single point, with a search for lower electronic states (165 atoms): 23 s on one H100.", "ωB97M-V single point, with a search for lower electronic states (165 atoms): 53 s on one H100.", "search for bound states with the learned potential PET-MAD and D3(BJ) (165 atoms): 368 s on 16 vCPUs (Intel Xeon).", "search for low forms with the learned potential PET-MAD and D3(BJ) (160 atoms): 1,865 s on 16 vCPUs (Intel Xeon).", "r²SCAN+rVV10 relaxation of a molecule in the DFT code, with the learned potential OrbMol-v2 choosing the steps, 2 runs (5 atoms): 18 to 26 s each on 16 vCPUs (AMD EPYC)."]}